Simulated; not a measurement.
{"formula": "Sr4Bi6Se13", "space_group": "P2_1/m", "property": "electric field gradients and quadrupole couplings", "method": {"name": "r²SCAN+rVV10", "program": "dft", "known_error": "In our tests on 74 crystals, 83 quadrupole couplings of various elements lay typically 10% from the measured ones, and within 25% four times in five, though small ones can be far off."}, "notes": ["The gradients are for atoms at rest. Vzz is the tensor's principal value of largest size. A coupling is the size of eQVzz/h, for the isotope's tabulated quadrupole moment Q (Stone, IAEA, INDC(NDS)-0833, 2021, and for Bi arXiv:2503.19488). A site's number counts its element's sites in the structure's order. The gradients are calculated with harder PAW data than usual, which can change the gradients at elements other than Bi by about a tenth.", "Spin–orbit coupling is left out, which can move the gradients at and beside Bi. In our tests it moved some heavy elements' by next to nothing, and Bi's in Bi₂Se₃ by over half.", "The remaining notes are on the crystal's structure and ground state.", "The ground state's band edges weren't searched for again with spin–orbit coupling, so its gap with that may be too wide. The ground state's two gaps alone don't show whether spin–orbit coupling has inverted the bands.", "Without spin–orbit coupling, the gap in r²SCAN+rVV10 of a compound of Pb, Bi or Po can be far wider than the real one, as it is in PbTe and Bi₂Te₃.", "With spin–orbit coupling a gap in r²SCAN+rVV10 is usually too narrow, unless the bands are inverted, so it needn't be nearer the real one than the gap without."], "caution": "Some of these results are doubtful; see the notes after them.", "values": {"sites": {"Sr1": {"Vzz_1e21_V_per_m2": -1.11, "asymmetry": 0.38, "isotope": "87Sr", "quadrupole_coupling_size_MHz": 8.21, "highest_NQR_line_MHz": 1.35}, "Sr2": {"Vzz_1e21_V_per_m2": 1.0, "asymmetry": 0.51, "isotope": "87Sr", "quadrupole_coupling_size_MHz": 7.35, "highest_NQR_line_MHz": 1.2}, "Sr3": {"Vzz_1e21_V_per_m2": 2.34, "asymmetry": 0.64, "isotope": "87Sr", "quadrupole_coupling_size_MHz": 17.2, "highest_NQR_line_MHz": 2.77}, "Sr4": {"Vzz_1e21_V_per_m2": 3.1, "asymmetry": 0.67, "isotope": "87Sr", "quadrupole_coupling_size_MHz": 22.9, "highest_NQR_line_MHz": 3.67}, "Bi1": {"Vzz_1e21_V_per_m2": -23.9, "asymmetry": 0.04, "Vzz_axis": "towards a neighbouring Se", "isotope": "209Bi", "quadrupole_coupling_size_MHz": 244, "highest_NQR_line_MHz": 40.7}, "Bi2": {"Vzz_1e21_V_per_m2": -2.43, "asymmetry": 0.98, "isotope": "209Bi", "quadrupole_coupling_size_MHz": 24.8, "highest_NQR_line_MHz": 3.8}, "Bi3": {"Vzz_1e21_V_per_m2": -8.67, "asymmetry": 0.22, "Vzz_axis": "at 32° to its shortest bond (to Se)", "isotope": "209Bi", "quadrupole_coupling_size_MHz": 88.5, "highest_NQR_line_MHz": 14.7}, "Bi4": {"Vzz_1e21_V_per_m2": -23.7, "asymmetry": 0.11, "Vzz_axis": "towards a neighbouring Se", "isotope": "209Bi", "quadrupole_coupling_size_MHz": 242, "highest_NQR_line_MHz": 40.3}, "Bi5": {"Vzz_1e21_V_per_m2": -16.3, "asymmetry": 0.18, "Vzz_axis": "at 15° to its shortest bond (to Se)", "isotope": "209Bi", "quadrupole_coupling_size_MHz": 166, "highest_NQR_line_MHz": 27.6}, "Bi6": {"Vzz_1e21_V_per_m2": -21.6, "asymmetry": 0.09, "Vzz_axis": "along c", "isotope": "209Bi", "quadrupole_coupling_size_MHz": 220, "highest_NQR_line_MHz": 36.7}, "Se1": {"Vzz_1e21_V_per_m2": -16.5, "asymmetry": 0.16}, "Se2": {"Vzz_1e21_V_per_m2": 23.3, "asymmetry": 0.14}, "Se3": {"Vzz_1e21_V_per_m2": -4.31, "asymmetry": 0.42}, "Se4": {"Vzz_1e21_V_per_m2": -17.8, "asymmetry": 0.49}, "Se5": {"Vzz_1e21_V_per_m2": 18.5, "asymmetry": 0.35}, "Se6": {"Vzz_1e21_V_per_m2": -17.3, "asymmetry": 0.11}, "Se7": {"Vzz_1e21_V_per_m2": -23.3, "asymmetry": 0.37}, "Se8": {"Vzz_1e21_V_per_m2": -11.4, "asymmetry": 0.73}, "Se9": {"Vzz_1e21_V_per_m2": 25.3, "asymmetry": 0.27}, "Se10": {"Vzz_1e21_V_per_m2": -17.7, "asymmetry": 0.03}, "Se11": {"Vzz_1e21_V_per_m2": 7.06, "asymmetry": 0.23}, "Se12": {"Vzz_1e21_V_per_m2": 24.1, "asymmetry": 0.12}, "Se13": {"Vzz_1e21_V_per_m2": -7.25, "asymmetry": 0.45}}}, "structure": {"cell": {"a": 17.046, "b": 4.228, "c": 18.516, "beta": 90.63}, "sites": [["Sr", "2e", 0.0109, 0.25, 0.2538], ["Sr", "2e", 0.2702, 0.25, 0.3197], ["Sr", "2e", 0.4846, 0.25, 0.1592], ["Sr", "2e", 0.7426, 0.25, 0.2299], ["Bi", "2e", 0.0836, 0.25, 0.9224], ["Bi", "2e", 0.1066, 0.25, 0.5182], ["Bi", "2e", 0.3296, 0.25, 0.978], ["Bi", "2e", 0.5093, 0.25, 0.619], ["Bi", "2e", 0.6873, 0.25, 0.4554], ["Bi", "2e", 0.8264, 0.25, 0.8806], ["Se", "2e", 0.04, 0.25, 0.0901], ["Se", "2e", 0.1169, 0.25, 0.778], ["Se", "2e", 0.2347, 0.25, 0.6266], ["Se", "2e", 0.2809, 0.25, 0.1392], ["Se", "2e", 0.3768, 0.25, 0.8356], ["Se", "2e", 0.3941, 0.25, 0.461], ["Se", "2e", 0.5698, 0.25, 0.9832], ["Se", "2e", 0.5797, 0.25, 0.3216], ["Se", "2e", 0.6059, 0.25, 0.7363], ["Se", "2e", 0.8005, 0.25, 0.0563], ["Se", "2e", 0.8046, 0.25, 0.5622], ["Se", "2e", 0.858, 0.25, 0.7368], ["Se", "2e", 0.9776, 0.25, 0.4123]], "relaxed_in": "r²SCAN+rVV10", "starting_structure": "a measured one from the Crystallography Open Database"}, "ground_state": {"method": "r²SCAN+rVV10", "program": "dft", "energy_above_hull_meV_per_atom": 0, "magnetic_order": "none"}, "notes_on_the_results": {"notes": ["By Löwdin's projections, Bi1's p orbital along the axis of Vzz holds 0.81 electrons, and the two across it 0.75 each on average; Bi4's p orbital along the axis of Vzz holds 0.81 electrons, and the two across it 0.76 each on average; Bi6's p orbital along the axis of Vzz holds 0.82 electrons, and the two across it 0.76 each on average. These counts move charge from anions to cations, so they compare only between sites with like neighbours, and to about 0.03 electron. In our tests an imbalance of under 0.2 electron followed the gradient poorly.", "Where the asymmetry is near 1, Vzz's sign and axis say little."]}, "run_times": {"this_property": ["r²SCAN+rVV10 single point with electric field gradients (46 atoms, 32 k-points, 800 eV cutoff): 5.7 min on 16 vCPUs (AMD EPYC).", "r²SCAN+rVV10 single point (46 atoms, 32 k-points): 1.7 min on 16 vCPUs (AMD EPYC).", "Together these used 2.0 vCPU-hours."]}}